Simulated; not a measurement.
{"reaction": "[In(H₂PO₄)₂(H₂O)₄]⁺ + H₂PO₄⁻ ⇌ [In(H₂PO₄)₃(H₂O)₃] + H₂O", "what": "Binding of H₂PO₄⁻, to give In(III) with 3 × phosphate, at a net charge of 0", "ligand": {"name": "phosphate", "as_a_neutral_molecule": "H₃PO₄", "SMILES_without_its_movable_protons,_and_with_its_donors_numbered": "[O-:1]P([O-:2])([O-:3])=[O:4]"}, "about": "An equilibrium in water at 25 °C and infinite dilution, of the sort that decides what wet etches, cleans and polishes dissolve and keep in solution. A complex here has one central atom, and is given in its lowest form found, with whatever number of bound waters that has. Ions and ligands are crossed to fill series, so many of these species would really precipitate, polymerise or react further, or form too slowly to be seen, and none of that is considered.", "series": ["Binding of H₂PO₄⁻, to give M(III) with 3 × phosphate, at a net charge of 0", "Binding of L, with a charge of −1, to give In(III) with 3 × L, at a net charge of 0", "Binding of H₂PO₄⁻, to give In(III) with n × phosphate, at a net charge of +3 − n"], "method": {"solvent": "There are two models of the water, both inside a continuum. The fuller one gives each solute 12 explicit outer waters, beyond any that are bound to its centre. The other has no outer waters. The continuum has no hydrogen bonds, and hydrates small or highly charged ions too weakly, so without outer waters a reaction that neutralises charge is often too favourable by many powers of ten.", "structures": "The learned potential OrbMol-v2, with a cheap continuum and corrections from DFT, searched the number of bound waters, the donors, the protons' places, the shape and the conformation. The lowest forms were then relaxed in B3LYP-D4 by PySCF, in C-PCM water with SMD's radii, with def2-SVP on H to F, def2-TZVP on heavier atoms (less the main groups' f functions), and diffuse functions on N, chalcogens and halogens. They were ranked by their free energy in ωB97M-V, the main method, less 8 kJ/mol for each bound water, which is our estimate of its gain from outer waters. The lowest was given outer waters, as were any close second and any likely form with one or two more bound waters, which may last only among outer ones. The lowest of those was then taken, by that method and the potential's vibrations, or by DFT's own where those were in doubt. It's used in every method. The model with no outer waters uses the form from which that cluster was begun, which needn't be its own lowest. Except under its clusters, a species is described below as it is with no outer waters.", "outer_waters": "The learned potential searched about 250 arrangements of the outer waters on that form, and B3LYP-D4 relaxed the whole of the likeliest cluster in which the solute keeps its protons and ligands. Its vibrations are from one-sided differences of DFT's forces, less the potential's estimate of their anharmonic error. A solute X has the chemical potential of X(H₂O)₁₂, less that of (H₂O)₁₂ at a twelfth of the liquid's concentration. One minimum so stands for the liquid's many arrangements. Bound waters may come off as it relaxes, which leaves more than 12 outer ones, and those further ones are subtracted at water's own chemical potential. The solute's conformation isn't searched again among the waters, so it may keep an inner hydrogen bond that they would really open. A free ligand, or an ion with only water's ligands, usually has the mean of two or three independent searches. Any CCSD(T) value with outer waters is ωB97M-V's, plus what CCSD(T) changes in the reaction without them, in which each proton is for this counted as H₃O⁺ less H₂O. There is none if a species has another form among the waters.", "free_energies": "All methods share the terms for nuclear motion: a rigid rotor with B3LYP-D4's unscaled harmonic vibrations, from differences of its forces, with Grimme's free-rotor entropy for modes under about 100 cm⁻¹. Small imaginary wavenumbers, which waters' nearly free turns often give, count as real. The terms include the spin's multiplicity and the symmetry number, which for a complex and its clusters is that of its donors on the nearest ideal polyhedron, halved if it's chiral and its ligand isn't. A linear complex has the whole molecule's, if that is larger. Other forms, conformers and orbital degeneracy aren't counted. Solutes are at 1 mol/L, and water is the pure liquid.", "energies": "Final energies are single points by PySCF, in the def2-TZVPD basis with density fitting, in SMD's continuum of water at 25 °C, with SMD18's radii for Br and I and at least 2 Å for each metal. Elements past Kr have def2's scalar-relativistic core potentials, and there is no other relativity, no spin–orbit coupling and no counterpoise correction. The second continuum is C-PCM, with 1.2 times the van der Waals radii (1.32 Å for H, and at least 2.4 Å for metals) and no surface tensions. The values in a vacuum are on the same structures. There most ions with two or more negative charges don't bind their last electrons, which only the basis holds in.", "water": "With outer waters, a water molecule's chemical potential is the step from (H₂O)₁₂ to (H₂O)₁₃, by the means of about 16 searches of each. Without them, it's that of one molecule in the continuum, at 55.34 mol/L.", "properties": "Charges, spins and Wiberg's bond orders are of ωB97M-V's orbitals in SMD, in intrinsic atomic orbitals that are built on the free atoms' Hartree–Fock orbitals. The frontier levels are that calculation's too, where the lowest empty one is often a diffuse state, and the dipole is about the centre of mass.", "tests": "Of 464 species that were searched again with twice the starts, 13 came out over 14 kJ/mol lower with outer waters, which is 2.5 powers of ten in a constant, and 13 as much higher. The largest fall was 25 kJ/mol. Of 925 searches of outer waters on ions that had several, 1 ended over 25 kJ/mol above their middle one, or the lower of two. Such a stray is left out, but wouldn't be noticed in a complex with a ligand, which nearly always has only one. In 189 reactions with no outer waters, ωB97M-V/def2-QZVPPD was 2.9 kJ/mol from the main method on average (4.2% of their free energies' mean size). In 189 reactions with no outer waters, ωB97M-V by Psi4 was 0.9 kJ/mol from the main method on average (1.3% of their free energies' mean size).", "runs": "The runs below include those on rival forms, whose warnings needn't apply to the forms that are used."}, "results": [{"model": "with 12 outer waters", "equation": "[In(H₂PO₄)₂(H₂O)₄]⁺ + H₂PO₄⁻ ⇌ [In(H₂PO₄)₃(H₂O)₃] + H₂O", "known_error": "Against 553 binding constants that were measured, or follow from measured constants, ωB97M-V's values with 12 outer waters were 2.5 powers of ten off on average (50% of their mean size), with a mean error of +1.8. The other methods' average misses were: PBE0-D3(BJ) 3.3, r²SCAN-D4 2.9, CCSD(T) 2.5 (on 131). Between like-charged cases that differ only in the ion or the ligand, the 2741 changes were off by 67% of their measured mean size, and 92% of the 1754 of a power of ten or more had the right sign. Within one oxidation state, the 2708 changes were off by 67% of their measured mean size, and 92% of the 1736 of a power of ten or more had the right sign. The check of ωB97M-V, whose marks were 2 powers of ten, 50% and 85%, was missed. For the 270 with a ligand that we class, like this one, as binding by one donor, the mean error was +0.3, with a standard deviation of 1.9. For the 47 with this case's charges, the mean error was +0.0, with a standard deviation of 2.1. For the 17 with this ion, the mean error was +0.4, with a standard deviation of 2.4. For the 30 with this ligand, the mean error was −0.5, with a standard deviation of 2.0.", "scatter": "Independent searches of one solute's outer waters scatter by about 6 kJ/mol, which here is a standard deviation of about 1.5 in the value.", "log₁₀ K of binding": {"ωB97M-V": 0.5, "PBE0-D3(BJ)": -0.4, "r²SCAN-D4": -1.2}, "agreement": "The 3 methods differ in sign, and span 1.7. They share the structures and the model of the water, whose errors aren't in that spread."}, {"model": "with no outer waters", "equation": "[In(H₂PO₄)₂(H₂O)₄]⁺ + H₂PO₄⁻ ⇌ [In(H₂PO₄)₃(H₂O)₃] + H₂O", "known_error": "Against 553 binding constants that were measured, or follow from measured constants, ωB97M-V's values with no outer waters were 9.3 powers of ten off on average (185% of their mean size), with a mean error of +9.3. The other methods' average misses were: PBE0-D3(BJ) 10.0, r²SCAN-D4 10.1, LC-ωPBE-D3(BJ) 10.4, CCSD(T) 9.1 (on 188). Between like-charged cases that differ only in the ion or the ligand, the 2741 changes were off by 121% of their measured mean size, and 93% of the 1754 of a power of ten or more had the right sign. Within one oxidation state, the 2708 changes were off by 120% of their measured mean size, and 93% of the 1736 of a power of ten or more had the right sign. The check of ωB97M-V, whose marks were 2 powers of ten, 50% and 85%, was missed. For the 270 with a ligand that we class, like this one, as binding by one donor, the mean error was +6.9, with a standard deviation of 5.1. For the 47 with this case's charges, the mean error was +7.4, with a standard deviation of 4.2. For the 17 with this ion, the mean error was +11.2, with a standard deviation of 5.1. For the 30 with this ligand, the mean error was +6.5, with a standard deviation of 3.8.", "log₁₀ K of binding": {"ωB97M-V": 9.5, "PBE0-D3(BJ)": 10.1, "r²SCAN-D4": 10.2, "LC-ωPBE-D3(BJ)": 10.1}, "agreement": "The 4 methods agree in sign, and span 0.7, or 7% of ωB97M-V's value. They share the structures and the model of the water, whose errors aren't in that spread.", "in_another_continuum": {"ωB97M-V in C-PCM": 14.6}}], "free_energy's_parts_kJ_per_mol": {"ωB97M-V energy in a vacuum": -529.9, "ωB97M-V SMD solvation": 453.5, "B3LYP-D4 nuclear motion, with spin and symmetry": 22.1, "total with no outer waters": -54.2, "ωB97M-V change to the model with outer waters": 51.2, "total with 12 outer waters": -3.0}, "species": [{"species": "[In(H₂PO₄)₂(H₂O)₄]⁺", "spin": "singlet", "coordination_number": 6, "shape": "octahedral", "opposite_each_other": ["H₂O and H₂O", "H₂O and H₂O", "phosphoryl O of H₂PO₄ and phosphoryl O of H₂PO₄"], "bonds_to_the_centre": [{"donor": "phosphoryl O of H₂PO₄", "B3LYP-D4_lengths_Å": [2.124, 2.128], "ωB97M-V_bond_orders": [0.42, 0.41]}, {"donor": "H₂O", "B3LYP-D4_lengths_Å": [2.216, 2.216, 2.243, 2.245], "ωB97M-V_bond_orders": [0.32, 0.32, 0.3, 0.29]}], "ωB97M-V_charges_e": {"In": 1.64, "H₂PO₄, on average": -0.6, "H₂O, on average": 0.14}, "the_ligands'_movable_protons_are_on": {"phosphoryl O": 4}, "most_positive_proton": {"on": "O", "ωB97M-V_charge_e": 0.443, "B3LYP-D4_bond_length_Å": 0.973}, "ωB97M-V_levels_eV": {"highest filled": -11.155, "lowest empty": 0.102}, "ωB97M-V_dipole_D": 15.46, "ωB97M-V_SMD_solvation_energy_kJ_per_mol": -409.1, "B3LYP-D4_zero_point_energy_kJ_per_mol": 467.1, "symmetry_number": 8, "searched": {"relaxations by the learned potential": 924, "constitutions ranked by DFT": 86, "forms that DFT began to relax": 11}, "other_forms": [{"form": "[In(H₂PO₄)₂(H₂O)₃]⁺", "spin": "singlet", "shape": "octahedral", "donors": {"phosphoryl O of H₂PO₄": 3, "H₂O": 3}, "the_ligands'_movable_protons_are_on": {"phosphoryl O": 4}, "free_energy_above_it_with_no_outer_waters_kJ_per_mol": {"ωB97M-V": 14.4, "PBE0-D3(BJ)": 15.6, "r²SCAN-D4": 17.5, "LC-ωPBE-D3(BJ)": 11.2}}], "forms_compared_with_outer_waters": {"about": "Each is from its own search, and as DFT left it. Their free energies are by ωB97M-V and the learned potential's vibrations, and are unsure by about 10 kJ/mol. ", "forms": [{"form": "[In(H₂PO₄)₂(H₂O)₄]⁺", "spin": "singlet", "shape": "octahedral", "donors": {"phosphoryl O of H₂PO₄": 2, "H₂O": 4}, "the_ligands'_movable_protons_are_on": {"phosphoryl O": 4}, "free_energy_kJ_per_mol": 0}, {"form": "[In(H₂PO₄)₂(H₂O)₅]⁺", "spin": "singlet", "shape": "capped trigonal prismatic", "donors": {"phosphoryl O of H₂PO₄": 2, "H₂O": 5}, "the_ligands'_movable_protons_are_on": {"phosphoryl O": 4}, "free_energy_kJ_per_mol": 21}]}, "its_clusters_with_outer_waters": [{"hydrogen_bonds_given_to_the_outer_waters": 9, "hydrogen_bonds_taken_from_them": 6, "ωB97M-V_charge_on_them_e": 0.62, "B3LYP-D4_bonds_to_the_centre_Å": {"phosphoryl O of H₂PO₄": [2.091, 2.126], "H₂O": [2.213, 2.219, 2.225, 2.25]}, "ωB97M-V_chemical_potential_less_that_with_no_outer_waters_kJ_per_mol": -66.1}]}, {"species": "H₂PO₄⁻", "spin": "singlet", "the_ligands'_movable_protons_are_on": {"phosphoryl O": 2}, "most_positive_proton": {"on": "O", "ωB97M-V_charge_e": 0.425, "B3LYP-D4_bond_length_Å": 0.972}, "ωB97M-V_most_negative_donor's_charge_e": -1.15, "ωB97M-V_levels_eV": {"highest filled": -10.237, "lowest empty": 0.925}, "ωB97M-V_dipole_D": 7.3, "ωB97M-V_SMD_solvation_energy_kJ_per_mol": -314.3, "B3LYP-D4_zero_point_energy_kJ_per_mol": 95.9, "symmetry_number": 1, "searched": {"relaxations by the learned potential": 176, "constitutions ranked by DFT": 1, "forms that DFT began to relax": 2}, "its_clusters_with_outer_waters": [{"hydrogen_bonds_given_to_the_outer_waters": 2, "hydrogen_bonds_taken_from_them": 7, "ωB97M-V_charge_on_them_e": -0.21, "ωB97M-V_chemical_potential_less_that_with_no_outer_waters_kJ_per_mol": -25.5}, {"hydrogen_bonds_given_to_the_outer_waters": 2, "hydrogen_bonds_taken_from_them": 8, "ωB97M-V_charge_on_them_e": -0.24, "ωB97M-V_chemical_potential_less_that_with_no_outer_waters_kJ_per_mol": -30.9}, {"hydrogen_bonds_given_to_the_outer_waters": 2, "hydrogen_bonds_taken_from_them": 6, "ωB97M-V_charge_on_them_e": -0.21, "ωB97M-V_chemical_potential_less_that_with_no_outer_waters_kJ_per_mol": -27.9}]}, {"species": "[In(H₂PO₄)₃(H₂O)₃]", "spin": "singlet", "coordination_number": 6, "shape": "octahedral", "opposite_each_other": ["H₂O and H₂O", "H₂O and phosphoryl O of H₂PO₄", "phosphoryl O of H₂PO₄ and phosphoryl O of H₂PO₄"], "bonds_to_the_centre": [{"donor": "phosphoryl O of H₂PO₄", "B3LYP-D4_lengths_Å": [2.127, 2.14, 2.15], "ωB97M-V_bond_orders": [0.41, 0.4, 0.39]}, {"donor": "H₂O", "B3LYP-D4_lengths_Å": [2.223, 2.229, 2.26], "ωB97M-V_bond_orders": [0.31, 0.3, 0.28]}], "ωB97M-V_charges_e": {"In": 1.59, "H₂PO₄, on average": -0.66, "H₂O, on average": 0.13}, "the_ligands'_movable_protons_are_on": {"phosphoryl O": 6}, "most_positive_proton": {"on": "O", "ωB97M-V_charge_e": 0.442, "B3LYP-D4_bond_length_Å": 0.974}, "ωB97M-V_levels_eV": {"highest filled": -10.804, "lowest empty": 0.222}, "ωB97M-V_dipole_D": 21.2, "ωB97M-V_SMD_solvation_energy_kJ_per_mol": -239.1, "B3LYP-D4_zero_point_energy_kJ_per_mol": 503.5, "symmetry_number": 2, "searched": {"relaxations by the learned potential": 396, "constitutions ranked by DFT": 32, "forms that DFT began to relax": 9}, "B3LYP-D4_harmonic_wavenumbers_cm⁻¹": "22 25 38 70 71 90 95 105 107 116 120 128 139 143 154 162 177 188 199 204 216 236 257 265 278 304 316 344 353 358 366 370 390 396 409 417 422 468 475 479 490 498 506 516 521 540 552 652 665 751 767 804 823 859 867 882 899 905 943 947 977 988 1013 1018 1038 1049 1068 1097 1155 1187 1206 1278 1581 1590 1595 2916 3187 3230 3262 3595 3734 3742 3744 3748 3774 3776 3779", "B3LYP-D4_atoms_Å": "In 0.000 0.000 0.000; O -1.003 -1.653 0.886; P -2.456 -2.072 1.089; O -3.292 -1.147 1.916; O -2.474 -3.501 1.778; O -3.118 -2.343 -0.331; O -3.171 0.094 -1.487; P -3.057 1.217 -0.484; O -1.633 1.383 0.046; O -3.579 2.600 -1.059; O -4.059 1.046 0.717; O 1.323 1.461 -0.858; P 2.679 1.892 -0.316; O 2.751 2.199 1.140; O 3.195 3.159 -1.120; O 3.636 0.666 -0.723; O 1.741 -1.436 -0.130; O 0.695 0.676 2.000; O -0.662 -0.667 -2.022; H 1.591 -2.174 -0.745; H -1.626 -0.420 -2.065; H 0.962 -0.050 2.590; H 1.492 1.266 1.893; H -1.876 -4.160 1.385; H 3.186 3.070 -2.090; H -3.128 2.897 -1.868; H 2.562 -0.992 -0.428; H -0.220 -0.187 -2.743; H 4.537 0.710 -0.356; H -3.214 -1.504 -0.863; H -3.841 0.217 1.258", "forms_compared_with_outer_waters": {"about": "Each is from its own search, and as DFT left it. Their free energies are by ωB97M-V and the learned potential's vibrations, and are unsure by about 10 kJ/mol. ", "forms": [{"form": "[In(H₂PO₄)₃(H₂O)₃]", "spin": "singlet", "shape": "octahedral", "donors": {"phosphoryl O of H₂PO₄": 3, "H₂O": 3}, "the_ligands'_movable_protons_are_on": {"phosphoryl O": 6}, "free_energy_kJ_per_mol": 0}, {"form": "[In(H₂PO₄)₃(H₂O)₄]", "spin": "singlet", "shape": "capped trigonal prismatic", "donors": {"phosphoryl O of H₂PO₄": 3, "H₂O": 4}, "the_ligands'_movable_protons_are_on": {"phosphoryl O": 6}, "free_energy_kJ_per_mol": 38}]}, "its_clusters_with_outer_waters": [{"hydrogen_bonds_given_to_the_outer_waters": 7, "hydrogen_bonds_taken_from_them": 7, "ωB97M-V_charge_on_them_e": 0.42, "B3LYP-D4_bonds_to_the_centre_Å": {"phosphoryl O of H₂PO₄": [2.135, 2.145, 2.168], "H₂O": [2.21, 2.21, 2.228]}, "ωB97M-V_chemical_potential_less_that_with_no_outer_waters_kJ_per_mol": -52.0}], "the_first_cluster's_B3LYP-D4_atoms_Å": "In 0.000 0.000 0.000; O -1.310 -1.672 0.296; P -2.841 -1.779 0.359; O -3.499 -1.129 1.536; O -3.232 -3.290 0.295; O -3.413 -1.165 -1.011; O -3.058 1.517 -0.818; P -2.685 1.883 0.607; O -1.375 1.248 1.055; O -2.598 3.447 0.813; O -3.827 1.478 1.616; O 1.257 1.765 -0.073; P 2.785 1.773 -0.040; O 3.391 1.122 1.165; O 3.291 3.261 -0.160; O 3.207 1.027 -1.387; O 1.514 -1.174 -1.102; O 1.162 -0.585 1.809; O -0.768 0.528 -2.004; H 1.155 -1.697 -1.877; H -1.611 1.011 -1.860; H 1.250 -1.575 1.791; H 2.060 -0.185 1.762; H -2.706 -3.880 -0.370; H 2.837 3.787 -0.893; H -1.768 3.801 0.365; H 2.207 -0.570 -1.443; H -0.129 1.134 -2.481; H 4.204 0.830 -1.507; H -3.349 -0.168 -1.038; H -3.838 0.471 1.688; O -2.351 3.545 -2.576; H -2.286 3.268 -3.501; H -2.723 2.776 -2.086; O -4.059 5.248 -1.083; H -3.525 4.794 -1.766; H -3.821 4.761 -0.275; O -2.165 -2.542 -3.160; H -2.640 -2.473 -4.001; H -2.634 -1.953 -2.530; O 5.849 -0.031 1.053; H 5.761 -0.968 1.284; H 4.942 0.351 1.165; O -0.423 3.968 -0.643; H 0.114 3.163 -0.460; H -0.943 3.771 -1.458; O 0.639 -3.231 1.529; H 0.911 -3.728 0.729; H -0.210 -2.833 1.242; O 1.902 4.477 -2.044; H 1.047 4.601 -1.572; H 2.158 5.347 -2.387; O 5.722 0.505 -1.600; H 5.891 -0.276 -2.149; H 5.900 0.219 -0.664; O -1.989 -4.709 -1.418; H -1.028 -4.758 -1.199; H -2.040 -4.084 -2.176; O 0.545 -2.710 -2.995; H 0.959 -2.686 -3.871; H -0.428 -2.595 -3.138; O 1.158 1.921 -3.259; H 1.917 1.479 -2.831; H 1.283 2.857 -3.003; O 0.761 -4.582 -0.957; H 0.847 -3.988 -1.738; H 1.279 -5.373 -1.169"}], "run_times": ["a search by a learned potential (OrbMol-v2, with a cheap continuum), with single points by B3LYP-D4 in C-PCM water in PySCF (30 atoms): 588 s on 16 vCPUs (AMD EPYC).", "relaxation of the likeliest forms by B3LYP-D4 in C-PCM water, in PySCF, 3 runs (24 to 34 atoms): 471 to 1,963 s each on 16 vCPUs (AMD EPYC).", "a search by a learned potential (OrbMol-v2, with a cheap continuum), with single points and forces by B3LYP-D4 in C-PCM water in PySCF, 3 runs (30 to 34 atoms): 976 to 2,086 s each on 16 vCPUs (AMD EPYC).", "a search by a learned potential (OrbMol-v2, with a cheap continuum), with single points by B3LYP-D4 in C-PCM water in PySCF, 2 runs (3 to 7 atoms): 18 to 44 s each on 8 vCPUs (AMD EPYC).", "relaxation of the likeliest forms by B3LYP-D4 in C-PCM water, in PySCF, 2 runs (3 to 7 atoms): 17 to 50 s each on 4 vCPUs (AMD EPYC).", "vibrations by B3LYP-D4 in C-PCM water, in PySCF, 2 runs (3 to 7 atoms): 5 to 67 s each on 4 vCPUs (AMD EPYC).", "def2-TZVPD single points in PySCF, in four functionals in SMD water, and in ωB97M-V also in C-PCM and a vacuum, 3 runs (3 to 7 atoms): 11 to 94 s each on 4 vCPUs (AMD EPYC).", "def2-TZVPD single points in PySCF, in four functionals in SMD water, and in ωB97M-V also in C-PCM and a vacuum, 6 runs (24 to 30 atoms): 657 to 1,180 s each on 8 vCPUs (AMD EPYC, Intel Xeon).", "vibrations by B3LYP-D4 in C-PCM water, in PySCF, 2 runs (24 to 27 atoms): 1,097 to 1,664 s each on 16 vCPUs (Intel Xeon).", "a search for forms with more bound waters by a learned potential (OrbMol-v2, with a cheap continuum), with single points by B3LYP-D4 in C-PCM water in PySCF (30 atoms): 117 s on 8 vCPUs (AMD EPYC).", "a search of outer waters by a learned potential (OrbMol-v2, with a cheap continuum), 7 runs (43 to 70 atoms): 651 to 1,663 s each on 32 vCPUs (AMD EPYC, Intel Xeon).", "relaxation with outer waters by B3LYP-D4 in C-PCM water, in PySCF, 4 runs (63 to 70 atoms): 1,523 to 2,914 s each on 32 vCPUs (AMD EPYC, Intel Xeon).", "def2-TZVPD single points in PySCF, in three functionals in SMD water (63 atoms): 1,139 s on 32 vCPUs (AMD EPYC).", "def2-TZVPD single points in PySCF, in three functionals in SMD water, 3 runs (66 to 70 atoms): 854 to 1,368 s each on 60 vCPUs (AMD EPYC, Intel Xeon).", "vibrations with outer waters by B3LYP-D4 in C-PCM water, in PySCF, 13 runs (43 to 67 atoms): 1,238 to 4,221 s each on 32 vCPUs (AMD EPYC, Intel Xeon).", "relaxation with outer waters by B3LYP-D4 in C-PCM water, in PySCF, 3 runs (43 atoms): 320 to 361 s each on 16 vCPUs (AMD EPYC, Intel Xeon).", "def2-TZVPD single points in PySCF, in three functionals in SMD water, 3 runs (43 atoms): 411 to 801 s each on 16 vCPUs (AMD EPYC).", "def2-TZVPD single points in PySCF, in four functionals in SMD water, and in ωB97M-V also in C-PCM and a vacuum, 4 runs (31 to 34 atoms): 798 to 1,294 s each on 16 vCPUs (AMD EPYC, Intel Xeon).", "vibrations by B3LYP-D4 in C-PCM water, in PySCF (31 atoms): 1,834 s on 32 vCPUs (AMD EPYC).", "a search for forms with more bound waters by a learned potential (OrbMol-v2, with a cheap continuum), with single points by B3LYP-D4 in C-PCM water in PySCF (34 atoms): 106 s on 16 vCPUs (AMD EPYC)."]}